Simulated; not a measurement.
{"formula": "GdMg2MnH8", "space_group": "P-3m1", "property": "magnetic ground state among collinear orders", "method": {"name": "r²SCAN", "program": "dft", "known_error": "On compounds whose moments are Gd's in our tests, it told rightly whether a magnet has a net moment or is an antiferromagnet in 74 of 88, and gave a net moment to 14 of the 68 antiferromagnets. Its competing phases and elements may have used any of our builds. Put on one zero, their energies agreed within 0.13 meV per atom in nine of ten, but about one magnetic run in fifty ended in another state."}, "notes": ["The moments are spins alone, and a site's is that within a sphere whose radius is about 0.4 of its atom's shortest bond."], "caution": "Some of these results are doubtful; see the notes after them.", "values": {"magnetic_order": "ferromagnetic", "kind_of_order_is_decided_in_this_method": false, "net_moment_μB_per_formula_unit": 7.0, "magnetisation_T": 0.79, "site_moments_μB": {"Gd": 6.89}, "list_of_orders": [{"order": "parallel spins", "energy_meV_per_magnetic_atom": 0}, {"order": "spins opposed in 2/3 of the Gd–Gd pairs at 4.48 Å and none at 5.92 Å", "energy_meV_per_magnetic_atom": 0.4}, {"order": "spins opposed in none of the Gd–Gd pairs at 4.48 Å and all at 5.92 Å", "energy_meV_per_magnetic_atom": 1.1}, {"order": "spins opposed in 1/3 of the Gd–Gd pairs at 4.48 Å and all at 5.92 Å", "energy_meV_per_magnetic_atom": 1.3}]}, "structure": {"cell": {"a": 4.484, "c": 5.92}, "sites": [["Gd", "1a", 0, 0, 0], ["Mg", "2d", "1/3", "2/3", 0.381], ["Mn", "1b", 0, 0, 0.5], ["H", "2d", "1/3", "2/3", 0.0474], ["H", "6i", 0.1648, 0.8352, 0.6653]], "relaxed_in": "r²SCAN", "starting_structure": "a calculated one from the Alexandria database"}, "ground_state": {"method": "r²SCAN", "program": "dft", "energy_above_hull_meV_per_atom": 8}, "notes_on_the_results": {"notes": ["By their coarse meshes of k-points, the list's energies can be several meV off.", "The magnetic order is undecided, since the lowest states are too close to rank with confidence. One of them has opposed spins and no net moment, and the values are for another.", "This is the lowest state found from five collinear starts. The list's distances and energies, per Gd, are from rougher runs with fewer k-points, on the structure relaxed from parallel spins. With the full k-points, and relaxed only where that promised a gain, the best other state lies 0.5 meV per Gd higher. The gap depends on the order: in r²SCAN and on the same k-points, another state, with opposed spins and no net moment, has a gap that is 0.27 eV wider. The list leaves out further states, from +1.3 up.", "At its size, the gap in r²SCAN is typically 20 to 40% too narrow, by our tests, and can be under half the real one."]}}